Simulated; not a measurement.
{"formula": "Sc4ZrN5", "space_group": "Immm", "property": "surface energy and work function", "of": {"face": "(0 0 1)", "termination": "half a plane of ZrN, with ScN at 1.61 Å beneath it as cut"}, "method": {"name": "r²SCAN on a slab", "program": "dft", "known_error": "In our r²SCAN tests, work functions were 0.2 eV too low on average and up to 0.7 (37 faces of 16 crystals), and five elements' mean surface energies within 21% of measurement; compounds' are untested."}, "notes": ["The surface stress is rough: in our test on one face of a metal, it went from 0.8 to 1.9 N/m with the mesh and the thickness.", "The cut leaves half of one plane on each side, and a face that ends in a whole plane can have very different values.", "The slab is bare and stoichiometric. A learned potential (PET-OMat) chose its cut and starting positions, from which r²SCAN relaxed it. A reconstruction may have been missed, and no other thickness was tried."], "values": {"surface_energy_J_per_m2": 2.18, "work_function_eV": 1.93, "tensile_surface_stress_averaged_over_directions_N_per_m": 1.2, "outer_atoms_move_out_from_slab_middle_A": {"Zr": -0.23, "N": -0.14}}, "structure": {"cell": {"a": 3.193, "b": 4.508, "c": 15.97}, "sites": [["Sc", "4i", 0, 0, 0.2013], ["Sc", "4i", 0, 0, 0.3977], ["Zr", "2a", 0, 0, 0], ["N", "2d", 0.5, 0, 0.5], ["N", "4j", 0.5, 0, 0.0994], ["N", "4j", 0.5, 0, 0.2999]], "relaxed_in": "r²SCAN", "starting_structure": "a calculated one from the Alexandria database", "slab": {"atoms": 40, "thickness_A": 16.0, "surface_cell": {"a": 4.51, "b": 6.39, "gamma": 90.0}}}, "ground_state": {"method": "r²SCAN", "program": "dft", "energy_above_hull_meV_per_atom": 4, "magnetic_order": "none"}, "notes_on_the_results": {"notes": ["The cut breaks 34.7 Sc–Zr (3.21 to 3.22 Å), 13.9 Sc–N (2.28 Å), 13.9 Zr–N (2.25 Å), 6.9 Sc–Sc (3.27 Å) and 6.9 Zr–Zr (3.19 Å) bonds per nm², for the two new faces together."]}, "run_times": {"this_property": ["The learned potential PET-OMat, first guess at the structure, which DFT may not use (10 atoms): 11 s on 4 vCPUs (Intel Xeon).", "The learned potential PET-OMat, screening and relaxations of candidate slabs, 3 runs (at most 112 atoms): from 32 s (1 face) to 2.1 min (14 faces) on 16 vCPUs, summing to 3.3 min.", "r²SCAN relaxation in a fixed cell, 6 runs (cell with vacuum): from 19 s (40 atoms, 48 k-points, 6 steps) to 2.4 min (60 atoms, 30 k-points, 6 steps) on 16 vCPUs, summing to 8.7 min.", "r²SCAN single point, 2 runs: 1.9 min (10 atoms, 1,972 k-points) and 3.4 min (50 atoms, 68 k-points, cell with vacuum) on 4 vCPUs (Intel Xeon).", "r²SCAN single point, 8 runs: from 21 s (40 atoms, 108 k-points, cell with vacuum) to 1.9 min (60 atoms, 63 k-points, cell with vacuum) on 16 vCPUs, summing to 10 min.", "Together these used 6.2 vCPU-hours.", "These runs were for 6 cuts of its faces together."]}}